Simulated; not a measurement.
{"material": "amorphous Al₀.₉Si₀.₁N₁.₀₃ on GaN", "family": "amorphous insulators on GaN and silicon carbide", "design": {"channel": "GaN", "host": "Al", "guest": "Si", "share": 0.1, "nitrogen": 1}, "what": "one cell of amorphous Al₀.₉Si₀.₁N₁.₀₃", "formula": "Al59N67Si6", "method": "Quenched from the melt with the learned potential PET-MAD, which also gave the vibrations, and relaxed with its cell in r²SCAN (our DFT code). The gap with vibrations is from one snapshot, so its difference from the gap at rest is noisy. A gap is at Γ. It passes over one filled level for every 20 anions, and up to as many empty ones that are spread over fewer than ten atoms. Our DFT code is version 0.2.0, and VASP is version 6.6.1, in our patched build r10. PET-MAD gives forces in two ways, as the gradient of its energy and by a quicker direct prediction, which needn't agree with it. This cell was quenched with the gradient, and the glasses in the method's own check against measurements with the direct forces. The optical permittivity is from r²SCAN in VASP.", "check_against_measurements": {"summary": "Barriers for holes were compared with 18 photoemission values from three groups, mostly of simple oxides on GaN. A change of insulator within one group's values was 0.63 eV off, against 1.03 eV for predicting no change, but among the metal oxides alone it was hardly better than predicting no change. Barriers for electrons failed the same check (1.6 eV off, no better than no change), and oxynitrides, the interface's own dipole and the other properties are unchecked.", "properties": {"barrier for holes": {"bar": "missed, with an error in a change of 0.63 eV, where 0.5 was allowed and predicting no change gives 1.03", "least_change_taken_as_resolved": "0.65 eV"}}, "failed": {"barrier for electrons": "an error in a change of 1.63 eV, against a bar of 0.50 and 1.60 for predicting no change"}}, "known_limit": "Against 12 measured cases on GaN and SiC, ten of this method's conduction edges were within about 0.8 eV, as often high as low. MgO's was about 3 eV too low, and that of an oxide of Al and Ti 1.5 eV too high. So a change in the barrier for electrons between insulators was no better than predicting none.", "caveats": ["By our own rule, a cell is partly crystallised if its cations' strongest Bragg peak is over half a perfect crystal's. Glassy ones have 0.15 to 0.4 of it, and some lie between.", "The hybrid's gaps of these glasses can miss those of real films by about 2 eV either way. Silica's is 9.9 eV against a measured 8.9 (Afanas'ev and Stesmans, 2000), and MgO's barriers on GaN are 2.3 eV for holes and 0.1 for electrons, against a measured 1.2 and 2.8 (Supardan and colleagues, 2019)."], "quench_ps": 13.8, "partly_crystallised": false, "density_g_cm3": 3.096, "optical_permittivity_zz": 4.482, "gap_ev": {"r2scan": 3.248, "hse06": 3.986, "dielectric_dependent_pbe0": 4.513, "dielectric_dependent_pbe0_with_vibrations": 4.438}, "cations": {"Al": {"anions_around": 4.068, "median_bond_angstrom": 1.904}, "Si": {"anions_around": 4.0, "median_bond_angstrom": 1.753}}, "largest_force_left_ev_angstrom": 0.053, "structure_from_learned_potential": {"lattice_angstrom": [[11.321, 0.0, 0.0], [0.0, 11.321, 0.0], [0.0, 0.0, 11.321]], "sites_fractional": [["Al", 0.4254, 0.1883, 0.3559], ["Si", 0.1958, 0.0042, 0.1594], ["Al", 0.0453, 0.9548, 0.3939], ["Al", 0.172, 0.6695, 0.8069], ["N", 0.4408, 0.3557, 0.3361], ["N", 0.5818, 0.6895, 0.7491], ["Al", 0.3332, 0.3123, 0.9638], ["N", 0.1485, 0.9469, 0.5242], ["N", 0.1898, 0.1601, 0.1698], ["N", 0.6619, 0.7909, 0.0121], ["Al", 0.259, 0.8168, 0.5028], ["Al", 0.7986, 0.9222, 0.2724], ["Al", 0.5341, 0.4302, 0.4597], ["N", 0.3909, 0.8116, 0.3818], ["Si", 0.1113, 0.9194, 0.6666], ["N", 0.49, 0.3412, 0.0034], ["Al", 0.98, 0.3936, 0.6284], ["Al", 0.6384, 0.7834, 0.1798], ["N", 0.5103, 0.0736, 0.4534], ["N", 0.7151, 0.1746, 0.3255], ["Al", 0.1329, 0.9137, 0.8977], ["Al", 0.6133, 0.2317, 0.9567], ["Al", 0.3189, 0.4142, 0.7276], ["N", 0.4814, 0.59, 0.5056], ["Al", 0.1353, 0.4439, 0.9714], ["Al", 0.846, 0.9784, 0.5779], ["Al", 0.6741, 0.8133, 0.6953], ["N", 0.8247, 0.8289, 0.639], ["N", 0.8469, 0.656, 0.8309], ["N", 0.5867, 0.0761, 0.019], ["Al", 0.7155, 0.4471, 0.05], ["Al", 0.7789, 0.6721, 0.9833], ["N", 0.0678, 0.7758, 0.7016], ["N", 0.4709, 0.1634, 0.201], ["Al", 0.7061, 0.1023, 0.7546], ["N", 0.2044, 0.3595, 0.8505], ["N", 0.0859, 0.2616, 0.6344], ["N", 0.9492, 0.7721, 0.0815], ["N", 0.1459, 0.3458, 0.325], ["Al", 0.1716, 0.1763, 0.3364], ["N", 0.2698, 0.4321, 0.5382], ["N", 0.8992, 0.3867, 0.4936], ["N", 0.3059, 0.5568, 0.2956], ["N", 0.7246, 0.4695, 0.6537], ["N", 0.8155, 0.5635, 0.1242], ["Al", 0.0007, 0.6731, 0.5645], ["Al", 0.8773, 0.14, 0.301], ["Al", 0.1628, 0.3257, 0.1657], ["N", 0.8761, 0.0407, 0.1671], ["N", 0.5519, 0.2892, 0.5499], ["Al", 0.9674, 0.5413, 0.8094], ["Al", 0.5983, 0.3615, 0.6923], ["Al", 0.2924, 0.4175, 0.3769], ["N", 0.3668, 0.7912, 0.627], ["Al", 0.2344, 0.2823, 0.5666], ["Al", 0.8977, 0.249, 0.0871], ["Al", 0.7324, 0.3368, 0.3004], ["N", 0.2635, 0.42, 0.0781], ["N", 0.88, 0.9293, 0.4192], ["Al", 0.1964, 0.5653, 0.5852], ["N", 0.9504, 0.3712, 0.7956], ["Al", 0.5959, 0.9343, 0.9294], ["N", 0.837, 0.1294, 0.8374], ["N", 0.1083, 0.9896, 0.0395], ["N", 0.6919, 0.4656, 0.4005], ["Al", 0.0664, 0.1173, 0.5597], ["Al", 0.4213, 0.075, 0.0673], ["N", 0.3357, 0.9407, 0.1244], ["N", 0.7897, 0.7574, 0.269], ["N", 0.3304, 0.2465, 0.6904], ["Al", 0.6199, 0.0878, 0.1928], ["Al", 0.4414, 0.6055, 0.6864], ["N", 0.6392, 0.4064, 0.1852], ["Al", 0.1597, 0.6346, 0.3045], ["Al", 0.1607, 0.1372, 0.9943], ["N", 0.891, 0.3144, 0.2467], ["N", 0.4377, 0.0388, 0.6897], ["N", 0.281, 0.5837, 0.7242], ["N", 0.2866, 0.1784, 0.4511], ["N", 0.0692, 0.1552, 0.865], ["N", 0.476, 0.4565, 0.7627], ["Al", 0.7894, 0.7789, 0.4708], ["Al", 0.4956, 0.3304, 0.1779], ["N", 0.8545, 0.6346, 0.4978], ["Al", 0.8129, 0.2867, 0.8431], ["N", 0.0152, 0.591, 0.2394], ["Al", 0.6477, 0.1699, 0.4769], ["Al", 0.5746, 0.9917, 0.6115], ["N", 0.63, 0.9348, 0.253], ["Al", 0.9153, 0.7979, 0.7727], ["Al", 0.4871, 0.7507, 0.5305], ["Al", 0.9491, 0.4616, 0.1681], ["Si", 0.8995, 0.6825, 0.1939], ["Al", 0.3209, 0.1136, 0.7832], ["N", 0.6462, 0.9504, 0.7745], ["N", 0.6586, 0.5442, 0.9316], ["Al", 0.9508, 0.9354, 0.0529], ["Al", 0.425, 0.164, 0.5821], ["N", 0.1595, 0.9337, 0.2843], ["Al", 0.5309, 0.9247, 0.3839], ["Al", 0.5007, 0.4895, 0.9255], ["Al", 0.4343, 0.6404, 0.3488], ["N", 0.1502, 0.6855, 0.4685], ["N", 0.4196, 0.6239, 0.9974], ["N", 0.616, 0.8481, 0.5181], ["Si", 0.792, 0.497, 0.5158], ["Al", 0.2934, 0.8384, 0.2482], ["Si", 0.0842, 0.2838, 0.7914], ["N", 0.6496, 0.2518, 0.799], ["Al", 0.6649, 0.552, 0.2604], ["N", 0.9616, 0.9213, 0.8802], ["N", 0.0302, 0.3521, 0.0664], ["N", 0.0424, 0.5427, 0.657], ["N", 0.1996, 0.7758, 0.9267], ["N", 0.2176, 0.9715, 0.7675], ["Al", 0.326, 0.5713, 0.1275], ["N", 0.0766, 0.5833, 0.9247], ["N", 0.3201, 0.1474, 0.9506], ["N", 0.2271, 0.7131, 0.1552], ["Al", 0.3773, 0.8941, 0.7506], ["N", 0.0179, 0.1403, 0.4006], ["N", 0.4469, 0.8574, 0.901], ["Al", 0.5394, 0.7147, 0.9193], ["Al", 0.0995, 0.7059, 0.0403], ["Al", 0.9931, 0.3312, 0.3801], ["N", 0.9871, 0.022, 0.6653], ["N", 0.7709, 0.3015, 0.0031], ["Al", 0.3373, 0.7919, 0.0076], ["Al", 0.7045, 0.5781, 0.7724], ["N", 0.721, 0.0822, 0.5905], ["N", 0.5528, 0.6629, 0.2434], ["Si", 0.9591, 0.0596, 0.8147]]}, "structure_after_r2scan": {"lattice_angstrom": [[11.275, -0.065, 0.068], [-0.065, 11.411, -0.073], [0.068, -0.073, 11.251]], "sites_fractional": [["Al", 0.4244, 0.189, 0.3568], ["Si", 0.1957, 0.0049, 0.1594], ["Al", 0.0428, 0.9546, 0.3928], ["Al", 0.1742, 0.6711, 0.8047], ["N", 0.4395, 0.3559, 0.336], ["N", 0.583, 0.6885, 0.7508], ["Al", 0.3347, 0.3124, 0.9606], ["N", 0.1468, 0.9455, 0.5225], ["N", 0.1862, 0.1612, 0.1684], ["N", 0.662, 0.7903, 0.0119], ["Al", 0.2572, 0.8168, 0.503], ["Al", 0.7975, 0.9199, 0.2779], ["Al", 0.5346, 0.4302, 0.4588], ["N", 0.3897, 0.8104, 0.3804], ["Si", 0.11, 0.9202, 0.6661], ["N", 0.4914, 0.3413, 0.0028], ["Al", 0.9829, 0.3932, 0.6287], ["Al", 0.6381, 0.7816, 0.1812], ["N", 0.5087, 0.074, 0.4538], ["N", 0.7142, 0.1742, 0.3217], ["Al", 0.1305, 0.9118, 0.8975], ["Al", 0.6136, 0.2315, 0.9565], ["Al", 0.3183, 0.4144, 0.7255], ["N", 0.4798, 0.5909, 0.5058], ["Al", 0.1393, 0.4477, 0.9706], ["Al", 0.8442, 0.9767, 0.581], ["Al", 0.6692, 0.8147, 0.6926], ["N", 0.8217, 0.8282, 0.6411], ["N", 0.8498, 0.6551, 0.8319], ["N", 0.5881, 0.0764, 0.0195], ["Al", 0.7157, 0.4464, 0.0483], ["Al", 0.778, 0.6707, 0.9838], ["N", 0.0669, 0.7765, 0.7005], ["N", 0.4708, 0.1632, 0.2013], ["Al", 0.7034, 0.1028, 0.7533], ["N", 0.2044, 0.3593, 0.8495], ["N", 0.0845, 0.2593, 0.6353], ["N", 0.9504, 0.7702, 0.0816], ["N", 0.1451, 0.3466, 0.3249], ["Al", 0.1697, 0.1799, 0.335], ["N", 0.2701, 0.4292, 0.5401], ["N", 0.8998, 0.3856, 0.4953], ["N", 0.305, 0.5561, 0.2944], ["N", 0.724, 0.4707, 0.6529], ["N", 0.8145, 0.5635, 0.1279], ["Al", 0.0058, 0.6701, 0.5656], ["Al", 0.8763, 0.1405, 0.2941], ["Al", 0.1638, 0.3282, 0.1644], ["N", 0.8756, 0.0283, 0.1735], ["N", 0.5522, 0.2892, 0.5479], ["Al", 0.9693, 0.5413, 0.8105], ["Al", 0.5989, 0.3612, 0.6916], ["Al", 0.292, 0.4189, 0.3771], ["N", 0.3624, 0.7956, 0.6277], ["Al", 0.2351, 0.2797, 0.5668], ["Al", 0.9019, 0.2646, 0.0807], ["Al", 0.7315, 0.3357, 0.2984], ["N", 0.2665, 0.4206, 0.0762], ["N", 0.8806, 0.9239, 0.4235], ["Al", 0.201, 0.5642, 0.5854], ["N", 0.9504, 0.3716, 0.7955], ["Al", 0.5968, 0.9348, 0.9297], ["N", 0.8348, 0.1294, 0.8345], ["N", 0.1083, 0.9887, 0.0396], ["N", 0.6944, 0.4656, 0.3995], ["Al", 0.0644, 0.1163, 0.5589], ["Al", 0.4214, 0.0766, 0.0658], ["N", 0.3358, 0.9428, 0.1241], ["N", 0.789, 0.7565, 0.2733], ["N", 0.3296, 0.2464, 0.6904], ["Al", 0.6189, 0.0855, 0.1944], ["Al", 0.4465, 0.6015, 0.6868], ["N", 0.6402, 0.4043, 0.1844], ["Al", 0.1614, 0.635, 0.3054], ["Al", 0.161, 0.1348, 0.9946], ["N", 0.8916, 0.3149, 0.2459], ["N", 0.437, 0.0411, 0.6912], ["N", 0.2847, 0.5838, 0.7244], ["N", 0.2837, 0.1764, 0.4489], ["N", 0.0647, 0.1581, 0.8704], ["N", 0.4765, 0.4546, 0.7624], ["Al", 0.7955, 0.7757, 0.471], ["Al", 0.4958, 0.3293, 0.1776], ["N", 0.8591, 0.6332, 0.4989], ["Al", 0.8123, 0.2858, 0.8394], ["N", 0.0152, 0.5965, 0.2422], ["Al", 0.648, 0.1692, 0.4758], ["Al", 0.5728, 0.9922, 0.6115], ["N", 0.629, 0.933, 0.2545], ["Al", 0.9137, 0.7974, 0.7725], ["Al", 0.4816, 0.7518, 0.5305], ["Al", 0.95, 0.4665, 0.174], ["Si", 0.8993, 0.684, 0.1956], ["Al", 0.3186, 0.1144, 0.7823], ["N", 0.6428, 0.9518, 0.7727], ["N", 0.6622, 0.5422, 0.9314], ["Al", 0.9504, 0.9323, 0.0561], ["Al", 0.4276, 0.165, 0.5842], ["N", 0.1576, 0.9326, 0.2824], ["Al", 0.5294, 0.924, 0.3859], ["Al", 0.5035, 0.4892, 0.9253], ["Al", 0.434, 0.6395, 0.3476], ["N", 0.1533, 0.6826, 0.47], ["N", 0.4204, 0.6237, 0.9948], ["N", 0.6115, 0.8488, 0.5204], ["Si", 0.7942, 0.4966, 0.5155], ["Al", 0.2928, 0.8406, 0.2478], ["Si", 0.0826, 0.2836, 0.793], ["N", 0.6496, 0.2521, 0.7968], ["Al", 0.6682, 0.5505, 0.2586], ["N", 0.9589, 0.9216, 0.8819], ["N", 0.0322, 0.3637, 0.0684], ["N", 0.0454, 0.5418, 0.6574], ["N", 0.1996, 0.7778, 0.9254], ["N", 0.2152, 0.973, 0.7684], ["Al", 0.3281, 0.5716, 0.1258], ["N", 0.0802, 0.5841, 0.9237], ["N", 0.3202, 0.1486, 0.9501], ["N", 0.2303, 0.7134, 0.154], ["Al", 0.3761, 0.897, 0.7527], ["N", 0.0153, 0.1405, 0.3992], ["N", 0.4469, 0.8584, 0.9023], ["Al", 0.5375, 0.7172, 0.9182], ["Al", 0.1008, 0.7057, 0.0401], ["Al", 0.992, 0.3267, 0.381], ["N", 0.9871, 0.0212, 0.6672], ["N", 0.7721, 0.3028, 0.0003], ["Al", 0.3356, 0.7932, 0.0088], ["Al", 0.707, 0.5794, 0.7721], ["N", 0.7203, 0.0822, 0.5886], ["N", 0.5545, 0.6584, 0.2424], ["Si", 0.9568, 0.0591, 0.8177]]}, "run_times": ["r²SCAN and HSE06 on the channel's crystal in our DFT code (4 atoms): 11 s on 16 vCPUs (Intel Xeon).", "melt and quench of the insulator on the channel with PET-MAD, 10 runs (349 atoms): 967 to 4,512 s each on 16 vCPUs (AMD EPYC, Intel Xeon).", "r²SCAN relaxation of the stack in our DFT code, 10 runs (439 atoms): 383 to 1,269 s each on 16 vCPUs (AMD EPYC, Intel Xeon).", "melt, quench and vibrations of the glass with PET-MAD, on its energy's gradient, 6 runs (132 atoms): 6,051 to 6,151 s each on 4 vCPUs (AMD EPYC).", "r²SCAN relaxation of the glass in our DFT code, 6 runs (132 atoms): 72 to 266 s each on 16 vCPUs (AMD EPYC, Intel Xeon).", "levels of the glass in our DFT code, once with HSE06 and twice with dielectric-dependent PBE0, 6 runs (132 atoms): 98 to 280 s each on 16 vCPUs (AMD EPYC, Intel Xeon)."]}